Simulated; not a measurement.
{"title": "HF breaking the last Ge–Si back bond of (*Si)GeF₃, on Si₀.₅Ge₀.₅(100)-(2×1), with one F on each dimer atom (after 2 F₂), at site 5", "sort": "cleavage of the last back bond", "process": "chemical etching, by neutral molecules or atoms in a vacuum, with no ions, light or solvent", "equation": "(*Si)GeF₃ + HF(g) → *SiH + GeF₄(g)", "notation": "A star marks an atom that is bound to the rest of the solid, a dot a dangling bond, and (g) one molecule or atom in the gas.", "surface": "Si₀.₅Ge₀.₅(100)-(2×1), with one F on each dimer atom. It was made from the H-ended face, with F in place of each H. The surface had already been through (*Ge)(*Si)(*SiF)GeF + F₂(g) → (*Ge)(*Si)GeF₂ + *SiF₂. Then came (*Ge)(*Si)GeF₂ + F₂(g) → (*Si)GeF₃ + *GeF. Each earlier step gave the lowest such product that a search found, whatever its barrier.", "molecules": ["HF, hydrogen fluoride"], "series": [{"series": "A molecule breaks one of a surface atom's bonds (the proton's relay: none; the surface: Si₀.₅Ge₀.₅(100)-(2×1), with one F on each dimer atom; the site: 5; the bond: to *Si (a back bond); the atom's end groups: F₃; the atom's bonds to the solid: 1; the earlier steps: 2 × F₂)", "what_changes": "the etchant", "here": "HF"}, {"series": "A molecule breaks one of a surface atom's bonds (the etchant: HF; the proton's relay: none; the atom's end groups: F₃; the atom's bonds to the solid: 1; the earlier steps: 2 × F₂; the kind of bond: one to the solid)", "what_changes": "the surface and its site", "here": "Si₀.₅Ge₀.₅(100)-(2×1), with one F on each dimer atom; site 5; (*Si)GeF₃; bond to *Si (a back bond)"}, {"series": "A molecule breaks one of a surface atom's bonds (the etchant: HF; the proton's relay: none; the surface: Si₀.₅Ge₀.₅(100)-(2×1), with one F on each dimer atom; the site: 5; the atom's end groups at first: F; the kind of bond: one to the solid; the earlier steps' gas: F₂)", "what_changes": "the number of earlier steps on that atom, and where an atom has unlike bonds the one that breaks", "here": "2, (*Si)GeF₃, bond to *Si (a back bond)"}, {"series": "A molecule breaks one of a surface atom's bonds (the etchant: HX; the proton's relay: none; the surface: Si₀.₅Ge₀.₅(100)-(2×1), with one X on each dimer atom; the site: atom 54, (*Si)GeX₃; the bond: to *Si (a back bond); the atom's end groups: X₃; the atom's bonds to the solid: 1; the earlier steps: 2 × X₂)", "what_changes": "the halogen X", "here": "F"}], "method": {"slab": "The slab was cut from the bulk crystal, with 7 atomic layers and an H-capped back. The lowest 2 layers and their H are held. For this record DFT relaxed all but the 32 held atoms of the slab's 84 (Ge₂₈Si₂₈H₁₆F₁₂), in a periodic cell of 11.07 by 11.07 Å at 90° (1.22 nm²) that is 25 Å high. The cell's sides and the held atoms' places were set beforehand, with our DFT code, another plane-wave PAW code.", "dft": "Plane-wave PAW DFT in VASP 6.6.1, with a cutoff of 500 eV, a 2×2 mesh of k-points shifted from Γ by 0.5 and 0.5 of a step, Gaussian smearing of 0.01 eV and a dipole correction. Each gas is one molecule in a box, at the same cutoff. The PAW datasets are VASP's F_GW_new, Ge_GW, Ge_d, H_GW and Si, whose projectors are applied in real space on slabs. Of an element's two, the one with the d shell as valence is for its atoms in the bonds that the search named, those that leave, those bound to N, O or F before the step, and a gas's. Structures were converged on r²SCAN+rVV10's own forces, to 0.03 eV/Å unless a doubt says otherwise, by our optimiser, in which a learned potential only chooses the next point. Each energy is then a single point from a fresh start, with its total moment held at a whole number. Where a closed shell on a slab had orbitals that polarise easily, or a narrow gap, a start with opposed moments was tried too, and a triplet if that won, if the gap was narrow or, in r²SCAN+rVV10, if one atom had filled and empty levels close together. A molecule with a small gap was tried at other total moments. Other methods began from r²SCAN+rVV10's moments, and on a slab kept an open shell's total. The lowest state is given, and that search can miss a lower one. The values in HSE06-D3(BJ), rev-vdW-DF2 and RPBE are such single points on r²SCAN+rVV10's structures, and not those methods' own minima or saddles. RPBE has no dispersion term, so can put a state that dispersion binds, as it does a large adsorbed molecule, far too high. Short launches in RPBE start each run, seed its spins, and print the charges of r²SCAN+rVV10's orbitals, which they then hold still. Their energies and forces, of which VASP can warn, aren't used. HSE06's exact exchange is on VASP's coarser grid (PRECFOCK = Fast), which by an estimate puts about 1% of such cases off by 0.02 to 0.05 eV, or over 10% of a small value.", "search": "Paths were searched with the potential PET-MAD (PET-MAD-S 1.6, learned from r²SCAN without spin), with D3(BJ) added. From 1 choice of reacting atoms it relaxed 99 poses with the bonds half made, tried to climb from 5 of them to saddles, and drove the bonds from 10 other starts, and found 8 paths, repeats included. 4 of the lowest paths were then tried in DFT. The record gives one that runs downhill from the gas if there is one, and otherwise the lowest, preferring those without side reactions. Each saddle has a negative curvature in DFT, and was followed down on both sides. A lower path, or another reaction altogether, may exist. Any barrier between the gas and the path's start wasn't searched for in DFT. Beside those counts, a second search from 22 new starts, with another learned potential, offered DFT two further paths. The path that is given came from it. The lowest product was also sought by a second search, from new starts.", "clusters": "A value “on a cluster” is the slab's in HSE06-D3(BJ), plus the named method's less HSE06-D3(BJ)'s on H13F5Ge2Si4, which is cut from each structure around the reacting atoms, with H on its 12 cut bonds. A gas is its own cluster. Those runs are PySCF's, all-electron and scalar-relativistic (X2C), with density fitting and no counterpoise correction. The functionals are in x2c-TZVPPall with added diffuse functions, and the VV10 and rVV10 terms are evaluated on densities that were converged without them. Whatever the cluster leaves out, such as most of a molecule's binding by dispersion, stays the hybrid's. As a test of the cut, the change from r²SCAN+rVV10 to HSE06-D3(BJ) in the barrier differs by 0.06 eV between cluster and slab, or 3% of that value. In six steps of deposition, ωB97M-V's values on a cluster lay a mean 0.07 eV (6%) from its values on the whole slab in our DFT code, mostly binding more, and 0.19 eV (25%) for one adsorption.", "zero_point_terms": "They are harmonic, from the vibrations of 11 atoms at and around the reacting bonds, with all the others held. DFT's are from central differences of 0.03 Å, which soften the turning of an X–H, so that a free H₂'s or HF's reads up to about 200i cm⁻¹. "}, "known_errors": ["Where 17 saddles from the same search were set against experiments, mostly for small molecules on silicon and metals, r²SCAN+rVV10's energy from the gas was off by 0.38 eV on average (70% of their mean size), and too low in 16. Against seven measured activation energies of eliminations from silanes, halodisilanes and germanes in the gas, r²SCAN+rVV10 with zero-point terms was off by 0.18 eV on average (8%), and missed our mark on the changes between like reactions (0.28 eV off, or about 100% of their mean size). On those molecules ωB97M-V (7%) and CCSD(T) (5%) met our marks. The highest step of one atom's removal didn't predict the measured activation energies of eight whole etches of Si and SiO₂, and missed our mark. Three of those, all by halogens or their atoms, had a stage for which no path to a stable product was found, and the other five were off by 0.8 eV on average (about 80%). These checks, and any counts of repeated searches, are from calculations in our DFT code, another code. The quickest 26 of 28 steps that were searched afresh in both codes had the same sort of outcome, though in one a search found only a part of the path. Their r²SCAN+rVV10 barriers and other energies differed by a mean 0.018 eV (under 2%), and by at most 0.05 eV but for two reaction energies (0.13 and 0.28 eV), whose searches probably found different products. The other 2 weren't compared.", "In a random 44 steps with a whole barrier, a harder search from another seed moved that by a mean 0.04 eV (3%), and lowered no highest saddle by over 0.05 eV, but in two it found only a barrier 0.3 or 0.5 eV (5 or 48%) higher. Of eight with a partial or stray path, it lowered one by 1.05 eV (75% of those barriers' mean). Of 11 with no barrier, it gave a saddle in one. ", "Energies are electronic ones, extrapolated to no smearing, with no zero-point, thermal or entropy terms and no spin–orbit coupling. They hold for this slab and coverage, and the slab's size wasn't varied for this case.", "A surface that earlier steps prepared may not be in its lowest form. ", "The earlier steps leave the group in a pit, where its neighbours' new atoms can press on it, and its leaving relieves that strain. "], "doubts": ["The alloy is one random arrangement, with each layer half Ge and every dimer Si–Ge, whereas Ge gathers at a real face.", "Some of these results are doubtful; see the notes after them."], "reacting_bonds": {"mechanism_searched": "The reacting Ge atom gains F, and the Si atom from which it parts gains H.", "site_and_mechanism": "directly", "bonds_to_form": ["Ge54–F85", "Si43–H86"], "bonds_to_break": ["F85–H86", "Ge54–Si43"]}, "outcome": "One saddle was found on the path.", "values": [{"quantity": "barrier", "definition": "The energy of the saddle less that of the adsorbed complex. The path itself starts 0.11 eV above the latter, and no barrier between those two was calculated.", "eV": {"r²SCAN+rVV10": 1.92, "HSE06-D3(BJ)": 2.08, "rev-vdW-DF2": 1.9, "RPBE": 1.97, "ωB97M-V on a cluster": 2.17}, "agreement": "The slab's 3 methods with dispersion span 0.18 eV, or 9% of r²SCAN+rVV10's value.", "zero_point_term_to_add_eV": {"r²SCAN+rVV10": -0.13}}, {"quantity": "saddle's energy from the gas", "definition": "The energy of the saddle less that of the reactants apart. It's negative where the saddle lies below the gas's level.", "eV": {"r²SCAN+rVV10": 1.51, "HSE06-D3(BJ)": 1.81, "rev-vdW-DF2": 1.61, "RPBE": 2.06, "ωB97M-V on a cluster": 1.88}, "agreement": "The slab's 3 methods with dispersion agree on the sign, and span 0.30 eV, or 20% of r²SCAN+rVV10's value. RPBE, without dispersion, has the same sign as r²SCAN+rVV10.", "zero_point_term_to_add_eV": {"r²SCAN+rVV10": -0.06}}, {"quantity": "reverse barrier", "definition": "The energy of the saddle less that of the path's end.", "eV": {"r²SCAN+rVV10": 1.77, "HSE06-D3(BJ)": 2.07, "rev-vdW-DF2": 1.8, "RPBE": 2.5, "ωB97M-V on a cluster": 2.2}, "agreement": "The slab's 3 methods with dispersion span 0.30 eV, or 17% of r²SCAN+rVV10's value.", "zero_point_term_to_add_eV": {"r²SCAN+rVV10": -0.08}}, {"quantity": "largest rise", "definition": "Each method's own largest rise from one state to a later one, between the reactants and the products, among the states that it calculated. In r²SCAN+rVV10 it's from the adsorbed complex to the saddle.", "eV": {"r²SCAN+rVV10": 1.92, "HSE06-D3(BJ)": 2.08, "rev-vdW-DF2": 1.9, "RPBE": 2.06, "ωB97M-V on a cluster": 2.17}, "agreement": "The slab's 3 methods with dispersion span 0.18 eV, or 9% of r²SCAN+rVV10's value.", "zero_point_term_to_add_eV": {"r²SCAN+rVV10": -0.13}}, {"quantity": "adsorption energy", "definition": "The energy of the adsorbed complex less that of the reactants apart. It's negative where the gas binds, before it reacts. Only places near the reacting sites were searched.", "eV": {"r²SCAN+rVV10": -0.41, "HSE06-D3(BJ)": -0.26, "rev-vdW-DF2": -0.29, "RPBE": 0.1, "ωB97M-V on a cluster": -0.29}, "agreement": "The slab's 3 methods with dispersion agree on the sign, and span 0.15 eV, or 37% of r²SCAN+rVV10's value. RPBE, without dispersion, has the opposite sign to r²SCAN+rVV10.", "zero_point_term_to_add_eV": {"r²SCAN+rVV10": 0.07}}, {"quantity": "reaction energy", "definition": "The energy of the products apart less that of the reactants apart. It's negative where the step releases energy. The surface after was relaxed from this path's end, and may not be in its lowest form.", "eV": {"r²SCAN+rVV10": 0.29, "HSE06-D3(BJ)": 0.19, "rev-vdW-DF2": 0.22, "RPBE": -0.7, "ωB97M-V on a cluster": 0.16}, "agreement": "The slab's 3 methods with dispersion agree on the sign, and span 0.10 eV, or 34% of r²SCAN+rVV10's value. RPBE, without dispersion, has the opposite sign to r²SCAN+rVV10.", "zero_point_term_to_add_eV": {"r²SCAN+rVV10": 0.0}}, {"quantity": "reaction energy before anything leaves", "definition": "The energy of the path's end less that of the reactants apart.", "eV": {"r²SCAN+rVV10": -0.26, "HSE06-D3(BJ)": -0.26, "rev-vdW-DF2": -0.19, "RPBE": -0.43, "ωB97M-V on a cluster": -0.31}, "agreement": "The slab's 3 methods with dispersion agree on the sign, and span 0.07 eV, or 27% of r²SCAN+rVV10's value. RPBE, without dispersion, has the same sign as r²SCAN+rVV10.", "zero_point_term_to_add_eV": {"r²SCAN+rVV10": 0.02}}, {"quantity": "desorption energy of what leaves", "definition": "The energy of the products apart less that of the path's end. It includes the surface's relaxation afterwards, and no barrier to it was searched for.", "eV": {"r²SCAN+rVV10": 0.55, "HSE06-D3(BJ)": 0.44, "rev-vdW-DF2": 0.41, "RPBE": -0.26, "ωB97M-V on a cluster": 0.48}, "agreement": "The slab's 3 methods with dispersion agree on the sign, and span 0.14 eV, or 25% of r²SCAN+rVV10's value. RPBE, without dispersion, has the opposite sign to r²SCAN+rVV10.", "zero_point_term_to_add_eV": {"r²SCAN+rVV10": -0.02}}], "rate_constants": {"about": "log₁₀ of rates in s⁻¹ over one saddle at one site, by harmonic transition-state theory. Each takes its method's energies, and r²SCAN+rVV10's quantum vibrations of the atoms that the zero-point terms cover, with those under 50 cm⁻¹ raised to that. The spread is that of the methods with dispersion. It isn't the whole error, since tunnelling, other paths, anharmonic motion and the other atoms' entropy are left out. None is given where a barrier is too low for the theory, or from a molecule that the method binds by under 3kT. They haven't been checked against measurements, and aren't rates of growth or etching.", "tables": [{"of": "From the gas over the saddle. It's for a free site and an ideal gas at 1 Torr, and holds while adsorbed molecules mostly desorb again. None is given where they would mostly fill the site.", "rates": [{"celsius": 25, "log10_per_second": {"r²SCAN+rVV10": -21.6, "HSE06-D3(BJ)": -26.8, "rev-vdW-DF2": -23.4, "RPBE": -31.1, "ωB97M-V on a cluster": -28.0}, "spread_in_decades": 6.4}, {"celsius": 250, "log10_per_second": {"r²SCAN+rVV10": -11.3, "HSE06-D3(BJ)": -14.2, "rev-vdW-DF2": -12.3, "RPBE": -16.7, "ωB97M-V on a cluster": -14.9}, "spread_in_decades": 3.6}, {"celsius": 600, "log10_per_second": {"r²SCAN+rVV10": -5.7, "HSE06-D3(BJ)": -7.4, "rev-vdW-DF2": -6.3, "RPBE": -8.9, "ωB97M-V on a cluster": -7.8}, "spread_in_decades": 2.1}]}, {"of": "From the adsorbed complex over the saddle. The molecule can desorb instead, so this doesn't rank gases by how readily they react.", "rates": [{"celsius": 25, "log10_per_second": {"r²SCAN+rVV10": -17.9, "HSE06-D3(BJ)": -20.6, "rev-vdW-DF2": -17.6, "RPBE": null, "ωB97M-V on a cluster": -22.2}, "spread_in_decades": 4.6}, {"celsius": 250, "log10_per_second": {"r²SCAN+rVV10": -5.0, "HSE06-D3(BJ)": -6.5, "rev-vdW-DF2": -4.8, "RPBE": null, "ωB97M-V on a cluster": -7.4}, "spread_in_decades": 2.6}, {"celsius": 600, "log10_per_second": {"r²SCAN+rVV10": 2.0, "HSE06-D3(BJ)": null, "rev-vdW-DF2": null, "RPBE": null, "ωB97M-V on a cluster": null}}]}, {"of": "Backwards from the path's end over the saddle. The molecule can desorb instead, so this doesn't rank gases by how readily they react.", "rates": [{"celsius": 25, "log10_per_second": {"r²SCAN+rVV10": -16.9, "HSE06-D3(BJ)": -22.0, "rev-vdW-DF2": -17.5, "RPBE": null, "ωB97M-V on a cluster": -24.2}, "spread_in_decades": 7.3}, {"celsius": 250, "log10_per_second": {"r²SCAN+rVV10": -4.6, "HSE06-D3(BJ)": -7.5, "rev-vdW-DF2": -5.0, "RPBE": null, "ωB97M-V on a cluster": -8.8}, "spread_in_decades": 4.2}, {"celsius": 600, "log10_per_second": {"r²SCAN+rVV10": 1.9, "HSE06-D3(BJ)": 0.2, "rev-vdW-DF2": 1.7, "RPBE": null, "ωB97M-V on a cluster": -0.5}, "spread_in_decades": 2.4}]}]}, "notes": ["A separate search over sites and conformers found no product of this equation alone that lies more than 0.05 eV below this path's."], "states": {"about": "All of these are r²SCAN+rVV10's, unless a key names another method. An atom's number is its place in the cell, and a bonded neighbour is any atom within about 1.3 times the sum of the covalent radii, which at a saddle can be a mere contact. Energies count from the surface before the step, with any arriving gas far away. An imaginary wavenumber is from DFT's curvature along a direction that the optimiser's model gave, so its size is roughly a lower limit. Stiff vibrations are the harmonic ones above 1300 cm⁻¹, of the atoms around the reacting bonds alone. A slab's gap and edges are those of the whole thin slab at its k-points, surface states and underside included, so they aren't the material's own. Those points omit Γ, so they can overstate even the slab's gap, and serve only to compare states. Where a molecule has no bound empty level, its LUMO is a state of its box. The dipole is the whole cell's, and is positive where its positive end is on top. Bader's charges are left out where their basins were doubtful, and on a slab with covalent bonds between like atoms, where their signs can mislead. Hirshfeld's are on another scale, and are usually several times smaller. ", "in_order": [{"state": "the surface before the step", "is": "a minimum", "lengths_Å": {"Ge54–Si43": 2.37}, "bonded_neighbours_Å": {"Si43": "Si51 2.34, Si34 2.36, Si35 2.37, Ge54 2.37", "Ge54": "F78 1.70, F81 1.76, F83 1.76, F84 2.27, Si43 2.37"}, "hirshfeld_charges_e": {"Si43": 0.01, "Ge54": 0.49}, "gap_eV": {"r²SCAN+rVV10": 1.66, "HSE06-D3(BJ)": 2.08}, "band_edges_from_the_vacuum_eV": {"r²SCAN+rVV10": {"highest_filled": -7.29, "lowest_empty": -5.63}, "HSE06-D3(BJ)": {"highest_filled": -7.63, "lowest_empty": -5.55}}, "dipole_e_Å": -1.53}, {"state": "the arriving gas", "is": "a molecule of HF", "lengths_Å": {"F85–H86": 0.92}, "stiff_vibrations_per_cm": [4055], "bonded_neighbours_Å": {"F85": "H86 0.92", "H86": "F85 0.92"}, "hirshfeld_charges_e": {"F85": -0.22, "H86": 0.22}, "homo_lumo_gap_eV": {"r²SCAN+rVV10": 9.72, "HSE06-D3(BJ)": 10.73}}, {"state": "the adsorbed complex", "is": "a minimum off the path, the lowest that was found with the gas whole, which may lie at another site", "energy_eV": -0.41, "lengths_Å": {"F85–H86": 0.94, "H86–F78": 1.65, "F85–Ge56": 2.82}, "stiff_vibrations_per_cm": [3618], "bonded_neighbours_Å": {"Ge56": "F80 1.74, Si48 2.42, Si51 2.47, Ge41 2.43", "F78": "Ge54 1.74", "F85": "H86 0.94", "H86": "F85 0.94"}, "hirshfeld_charges_e": {"Ge56": 0.21, "F78": -0.17, "F85": -0.18, "H86": 0.15}, "gap_eV": {"r²SCAN+rVV10": 1.63, "HSE06-D3(BJ)": 2.06}, "dipole_e_Å": -1.43}, {"state": "the path's start", "is": "a minimum", "energy_eV": -0.31, "lengths_Å": {"Ge54–F85": 3.35, "Si43–H86": 4.49, "F85–H86": 0.94, "Ge54–Si43": 2.38}}, {"state": "the saddle", "is": "a saddle", "energy_eV": 1.51, "lengths_Å": {"Ge54–F85": 1.91, "Si43–H86": 1.81, "F85–H86": 1.2, "Ge54–Si43": 2.78}, "angles_deg": {"H86–F85–Ge54": 72, "Si43–Ge54–F85": 77, "F85–H86–Si43": 165, "Ge54–Si43–H86": 43}, "imaginary_wavenumber_per_cm": 1013, "stiff_vibrations_per_cm": [1354], "bonded_neighbours_Å": {"Si43": "H86 1.81, Si51 2.34, Si35 2.36, Si34 2.37, Ge54 2.78", "Ge54": "F78 1.70, F83 1.74, F81 1.78, F85 1.91, F84 2.00, H86 1.92, Si43 2.78", "F85": "H86 1.20, Ge54 1.91", "H86": "F85 1.20, Si43 1.81, Ge54 1.92"}, "hirshfeld_charges_e": {"Si43": -0.02, "Ge54": 0.58, "F85": -0.11, "H86": 0.04}, "gap_eV": {"r²SCAN+rVV10": 1.65, "HSE06-D3(BJ)": 2.07}, "dipole_e_Å": -1.52}, {"state": "the path's end", "is": "a minimum", "energy_eV": -0.26, "lengths_Å": {"Ge54–F85": 1.69, "Si43–H86": 1.48, "F85–H86": 3.04, "Ge54–Si43": 4.21}, "stiff_vibrations_per_cm": [2259], "bonded_neighbours_Å": {"Si43": "H86 1.48, Si51 2.33, Si35 2.34, Si34 2.36", "Ge54": "F83 1.69, F78 1.69, F85 1.69, F81 1.72", "F85": "Ge54 1.69", "H86": "Si43 1.48"}, "hirshfeld_charges_e": {"Si43": 0.04, "Ge54": 0.75, "F85": -0.19, "H86": -0.07}, "gap_eV": {"r²SCAN+rVV10": 1.65, "HSE06-D3(BJ)": 2.07}, "dipole_e_Å": -1.28, "other_bonds_since_the_reactants": "Ge54–F84 parted"}, {"state": "the surface after the step", "is": "a minimum", "lengths_Å": {"Si43–H86": 1.48}, "stiff_vibrations_per_cm": [2232], "bonded_neighbours_Å": {"Si43": "H86 1.48, Si51 2.33, Si35 2.35, Si34 2.36", "H86": "Si43 1.48"}, "hirshfeld_charges_e": {"Si43": 0.05, "H86": -0.06}, "gap_eV": {"r²SCAN+rVV10": 1.65, "HSE06-D3(BJ)": 2.07}, "band_edges_from_the_vacuum_eV": {"r²SCAN+rVV10": {"highest_filled": -7.01, "lowest_empty": -5.35}, "HSE06-D3(BJ)": {"highest_filled": -7.36, "lowest_empty": -5.29}}, "dipole_e_Å": -1.33}, {"state": "the leaving gas", "is": "a molecule of GeF₄", "lengths_Å": {"Ge54–F85": 1.69}, "bonded_neighbours_Å": {"Ge54": "F78 1.69, F85 1.69, F81 1.69, F83 1.69", "F85": "Ge54 1.69"}, "hirshfeld_charges_e": {"Ge54": 0.79, "F85": -0.2}, "homo_lumo_gap_eV": {"r²SCAN+rVV10": 8.15, "HSE06-D3(BJ)": 9.75}}]}, "structures": {"about": "Positions in Å of the reacting groups and the atoms that hold them, with the vacuum along +z. The minima and saddles are r²SCAN+rVV10's. The slab is periodic in its plane, so two bonded atoms may be printed a cell apart.", "the path's start": "Si34 5.61 8.34 12.62; Si35 2.72 10.97 12.50; Si43 4.27 9.83 13.89; Si51 5.15 11.60 15.15; Ge54 3.85 8.38 15.73; F78 3.00 8.47 17.20; F81 3.67 6.68 15.28; F83 5.53 8.25 16.22; F84 1.79 8.32 14.77; F85 2.99 11.23 17.26; H86 2.87 12.13 17.48", "the saddle": "Si34 5.56 8.32 12.65; Si35 2.74 11.00 12.47; Si43 4.20 9.81 13.90; Si51 5.12 11.59 15.11; Ge54 3.60 8.09 15.99; F78 2.96 7.22 17.31; F81 3.91 6.73 14.90; F83 5.28 8.35 16.36; F84 1.82 8.08 15.09; F85 3.02 9.79 16.64; H86 3.37 9.93 15.50", "the path's end": "Si34 5.54 8.31 12.60; Si35 2.76 11.07 12.37; Si43 4.10 9.77 13.78; Si51 4.98 11.45 15.15; Ge54 4.19 7.76 17.48; F78 3.33 6.31 17.55; F81 5.01 7.95 15.99; F83 5.32 7.82 18.73; F84 2.19 7.44 15.29; F85 3.13 9.08 17.61; H86 3.10 9.03 14.57"}, "notes_on_the_results": {"doubts": ["By the path's end, Ge54–F84 parted too. The equation doesn't show that, and the energies include it."]}, "run_times": ["search for the lowest product with the learned potential PET-MAD and D3(BJ), 3 runs (82 to 86 atoms): 116 to 332 s each on 16 vCPUs (AMD EPYC, Intel Xeon).", "relaxations with the learned potential PET-MAD and D3(BJ) (84 atoms): 202 s on 8 vCPUs (AMD EPYC).", "search for the step's paths with the learned potential PET-MAD and D3(BJ) (86 atoms): 2,752 s on 16 vCPUs (AMD EPYC).", "starts for a second search with the learned potential PET-MAD and D3(BJ) (86 atoms): 234 s on 8 vCPUs (AMD EPYC).", "searches for saddles and their ends with a learned potential, and not DFT (86 atoms): 145 s on one shared H100.", "single points on a second search's paths with the learned potential PET-MAD and D3(BJ) (86 atoms): 126 s on 4 vCPUs (Intel Xeon).", "first guesses at the step's saddles with the learned potential PET-MAD and D3(BJ) (86 atoms): 212 s on 16 vCPUs (AMD EPYC).", "relaxations with a learned potential, and not DFT (81 atoms): 9 s on one shared H100.", "checks of the proposed structures with the learned potential PET-MAD and D3(BJ) (86 atoms): 37 s on 8 vCPUs (Intel Xeon).", "single points of a molecule or a capped cluster in HSE06-D3(BJ), ωB97M-V, r²SCAN+rVV10, in a triple-zeta basis, in PySCF, 4 runs (22 to 24 atoms): 150 to 298 s each on 16 vCPUs (AMD EPYC, Intel Xeon).", "single points of a molecule or a capped cluster in HSE06-D3(BJ), ωB97M-V, r²SCAN+rVV10, in a triple-zeta basis, in PySCF, 3 runs (2 to 19 atoms): 10 to 119 s each on 8 vCPUs (AMD EPYC)."]}